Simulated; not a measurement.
{"formula": "Hf2TiPd4Sb4", "space_group": "I-42m", "property": "dielectric response", "method": {"name": "r²SCAN perturbation theory, at 0 K", "program": "dft"}, "notes": ["In our tests on crystals that have gaps under 1.5 eV and no Pb or Bi, the electronic permittivity was up to 40% off.", "The indices and the reflectance, at normal incidence, hold well below the gap and above the vibrations, and the polarisability is by Clausius and Mossotti's relation. A single permittivity is a mean over directions, and the single index and the reflectance follow from the mean electronic permittivity. The principal indices are listed lowest first, and the birefringence is their spread.", "Tensors have x along a and y in the plane of a and b, and a Born tensor is that of the atom at its site's listed position, with a row for each direction of the field. An element's sites are numbered in the structure's order.", "The listed frequencies are harmonic, at Γ and transverse, with each degenerate set given once. Stability away from Γ wasn't calculated.", "The static permittivity is for a cell that keeps its shape, so it leaves out any part from a piezoelectric strain.", "The values leave out spin–orbit coupling."], "caution": "Some of these results are doubtful; see the notes after them.", "structure": {"cell": {"a": 6.278, "c": 12.354}, "sites": [["Hf", "4d", 0, 0.5, 0.25], ["Ti", "2a", 0, 0, 0], ["Pd", "8i", 0.2343, 0.2343, 0.1268], ["Sb", "4c", 0, 0.5, 0], ["Sb", "4e", 0, 0, 0.2635]], "relaxed_in": "r²SCAN", "starting_structure": "a calculated one from the Open Quantum Materials Database"}, "values": {"static_permittivity": 21.2, "electronic_permittivity": 18.1, "ionic_permittivity": 3.13, "refractive_index": 4.25, "principal_refractive_indices": [4.183, 4.282, 4.282], "birefringence": 0.099, "reflectance_below_the_gap": 0.383, "electronic_polarisability_Å3_per_formula_unit": 49.4, "static_permittivity_tensor": [[21.5, 0, 0], [0, 21.5, 0], [0, 0, 20.6]], "electronic_permittivity_tensor": [[18.3, 0, 0], [0, 18.3, 0], [0, 0, 17.5]], "born_charges_e": [{"site": "Hf", "mean": 2.83, "tensor": [[2.69, 0.47, 0], [-0.47, 2.69, 0], [0, 0, 3.11]]}, {"site": "Ti", "mean": 2.58, "tensor": [[2.95, 0, 0], [0, 2.95, 0], [0, 0, 1.86]]}, {"site": "Pd", "mean": -2.88, "tensor": [[-2.9, 0.11, 0.08], [0.11, -2.9, 0.08], [-0.42, -0.42, -2.85]]}, {"site": "Sb1", "mean": 0.65, "tensor": [[1.12, 0, 0], [0, 0.51, 0], [0, 0, 0.31]]}, {"site": "Sb2", "mean": 1.0, "tensor": [[0.82, 0.13, 0], [0.13, 0.82, 0], [0, 0, 1.35]]}], "infrared_active_frequencies_cm-1": [93, 102, 111, 113, 128, 140, 148, 179, 183, 187, 193, 203, 231, 232], "permittivity_that_each_adds": [0.05, 0.0, 0.02, 0.0, 0.29, 0.0, 0.25, 0.05, 0.2, 0.51, 0.73, 0.17, 0.66, 0.2], "other_optical_frequencies_cm-1": [95, 118, 120, 164, 171, 182, 201], "highest_polar_longitudinal_frequency_cm-1": 239}, "ground_state": {"method": "r²SCAN", "program": "dft", "energy_above_hull_meV_per_atom": 4, "magnetic_order": "none"}, "notes_on_the_results": {"notes": ["The k-mesh may be coarse for the vibrations. It wasn't refined further, since a small error in their forces would change the static permittivity by under 4%.", "The least direct gap is only 0.86 eV in r²SCAN, whose gaps are usually too narrow, so the electronic permittivity and the figures that grow with it may be too large. In our tests r²SCAN's ε∞ was 7% above measurement in GaAs, but 29% in Cu₂O, whose band edge has d states.", "Of the 3.13 that the ions add to the mean permittivity, 0.73 comes from the vibration at 193 cm⁻¹ (kinetic energy 58% Pd, 25% Sb and 16% Hf), 0.66 from that at 231 cm⁻¹ (76% Ti and 15% Pd) and 0.51 from that at 187 cm⁻¹ (63% Pd and 27% Sb). The lowest vibration that adds 0.1 or more is at 128 cm⁻¹ (54% Hf, 27% Sb and 18% Pd), and adds 0.29. The polar vibrations' mean frequency, weighted by what each adds and taken over inverse squares, is 184 cm⁻¹. That leaves out those under 128 cm⁻¹, which together add only 0.08.", "The lowest optical vibration's kinetic energy is 42% Sb, 30% Hf and 28% Pd, and the highest one's 83% Ti and 11% Pd.", "The remaining notes are on the crystal's structure and ground state.", "Without spin–orbit coupling, a narrow gap in r²SCAN of a compound of Sb, Te, Hg or Tl can be too wide as well as too narrow."], "on_the_method": {"known_error": "In our tests against measurements, in r²SCAN, electronic permittivities over 5, in transition metals' compounds, were typically 16% too high (12 crystals), and static ones from 20 to 40 were 16% off (20, mostly measured at room temperature)."}}, "run_times": {"this_property": ["r²SCAN DFPT Γ-point phonons, permittivity and Born charges with their ground state (11 atoms, 5×5×5 k-mesh, further k-points of its own for the field's response): 1.8 min on 16 vCPUs (Intel Xeon)."]}}